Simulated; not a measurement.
{"title": "A matched pair for the selective deposition of Ru: Ru(tmm)(CO)₃, with phenol as the inhibitor, on TiN(100) and on SiO₂", "precursor": "Ru(tmm)(CO)₃ [tricarbonyl(trimethylenemethane)ruthenium]", "inhibitor": "phenol", "series": ["Selective deposition: Ru(tmm)(CO)₃ [tricarbonyl(trimethylenemethane)ruthenium], after each inhibitor, on two surfaces. The first is bare TiN(100), and the second is amorphous SiO₂ with 4.1 OH per nm²"], "method": "Plane-wave PAW DFT, on periodic slabs. Learned potentials quenched any glass and proposed the poses and paths, and r²SCAN+rVV10 refined the lowest, so it gives the structures, bond lengths and charges. The other functionals' energies are single points on those structures, with hybrids only where the slab has a gap. A lower pose or path may exist, and only a few sorts of first reaction were searched. On a layer those were up to three sorts at what is left of the surface, and one attack on the inhibitor.", "known_errors": "Such calculations failed our test of whether they predict a measured selectivity. A kinetic rule, which we fixed beforehand, turned their energies into a call of growth on one surface, on the other, or with no selectivity. It was right for 22 of 50 published cases (44%), where always saying “no selectivity” is right for 25. Of the 25 selective cases it got 6 and had 3 backwards, and it called 9 of the other 25 selective. Where all the functionals agreed it was right for 19 of 38. On 24 further cases it got 11, as does that same guess. This tests the slabs, the energies and that rule together, and says nothing of any one energy's accuracy. The simpler comparisons of rates that are given here weren't tested themselves, and neither they nor the methods' agreement should be read as a forecast of whether or where a film grows. Each surface is one small, ideal patch, which is taken to stay as it is. A rate is that of the most reactive site that was found, however scarce, so a face with few such sites can seem as reactive as one with many. Steps, grain boundaries, dirt, later reactions, the precursor's decomposition in the gas and the growth of nuclei are left out, so a ratio of first steps' rates isn't a film's selectivity. This method's transition states missed our check against measurements: r²SCAN+rVV10 put 18 of 19, mostly of small molecules on silicon and metals, lower against the gas than experiments do, and was off by 0.38 eV on average (76% of their mean size, or 3.7 decades in a rate at 250 °C), and rev-vdW-DF2 by 0.30 eV (59%). A second check judged r²SCAN+rVV10's mean errors by pass marks that we fixed beforehand. Its measurements are mostly of small molecules, and its desorptions mostly of weakly bound ones, near 200 K. The 55 free-energy barriers to desorption from metals were 22% off, mostly too high, which passes, but is no better than guessing one value for all (rev-vdW-DF2 was 30% off, mostly too low, and misses). Without Au and Ag r²SCAN+rVV10's error is 32%, which would miss. The 31 on bare oxides and graphite were 18% off, which passes (rev-vdW-DF2 was 29% off, and misses). The 20 prefactors of desorption were 1.5 decades off, mostly too high, which only just passes, but is no better than guessing one value for all. The 16 free-energy barriers to a first reaction on metals were 26% off, mostly too low, which misses (rev-vdW-DF2 was 26% off, mostly too low, and misses). The 14 free-energy barriers to a layer's decomposition on metals were 51% off, mostly too high, which misses, and is no better than guessing one value for all (rev-vdW-DF2 was 50% off, and misses). The worst was four times too high, in a perfect layer that left its fragments no free site, and 3 more layers gave no value. The 10 chances that a precursor reacts at a collision were 4.2 decades off, too high in 8, which misses, and is no better than guessing one value for all (rev-vdW-DF2 was 4.0 decades off, too high in 8, and misses). About half of those references are our estimates from the dose that saturates a face, whereas the calculation is for its best site. The 12 chances that H₂ or CH₄ reacts at a collision with a metal were 1.6 decades off, too high in 12, which passes (rev-vdW-DF2 was 1.0 decades off, too high in 10, and passes). The 43 full layers' densities were 27% off, which misses. On metals the outcome was right for 42 of 43 molecules that react on heating, and 18 of 27 that leave whole, which misses. Another 5 of its slowest cases hadn't ended. No rate was checked for a precursor of Mo, Ru or Hf, on a native oxide, or for any precursor on a layer. The SiO₂ slab isn't in its lowest form. The values here count from the slab as it was prepared, unless they say otherwise.", "definitions": "Energies are electronic ones, in eV, with no zero-point term. A binding energy, a top and a reaction energy count from the surface and the molecule apart, and are negative where they lie lower. A reaction's top is its highest saddle, or what stands in for one, and its products may lie higher still. Its barrier is that top above the whole molecule's bound state, as it's given. No barrier was searched between that state and the gas or a path's start, so the desorption barrier is taken as the binding's size. A reaction's values are those of the site where its path was followed, and its product may lie lower at another. A table of the fastest reaction's rates takes each method's own fastest at each temperature. But on a layer each reaction's way in from the gas was followed too, and gives the top where it's the harder step. A star marks what is bound to the surface, and ·H a molecule or ligand that has taken up a hydrogen.", "rates": {"about": "Rates are by transition-state theory, from each named method's energies on r²SCAN+rVV10's structures, with a value for each temperature. The spread is the range of the methods' logarithms. rev-vdW-DF2 and optB88-vdW are close kin, so their agreement shows little. Gases are ideal, with their translation, rigid rotation, symmetry number and spin. Calculated vibrations are r²SCAN+rVV10's harmonic ones, of the whole molecule and of the surface's light atoms that it engages. A small imaginary one counts as real, and any under 50 cm⁻¹ is raised to that. Estimated vibrations come from a rule of ours, which turns a gas's rigid motions into soft vibrations and is fitted to calculated ones, so their prefactors are only typical ones. On 919 calculated states, most of them outside that fit, it misses the free energy's thermal part by 12% on average (about 13-fold in a rate at 280 °C), and by far more with bulky ligands, so it's shifted to match a like calculated state where there is one. For a bulky precursor that is bonded or reacting on an insulator's layer, that shift instead comes from fits of ours to how tightly its structure is held, made on about 4,000 calculated states. With each face left out in turn, they miss those states' thermal part by 5% on average (about threefold in a rate at 250 °C). They're less sure in the most crowded states, and at a top that is no saddle. On a conductor's layer the same fits are used, and are less sure, since they were made on insulators. They're corrected there by half of their mean miss on the clean face, for that precursor or else for others. Every site is taken to cover 0.2 nm², to match the calculated one, to ignore its neighbours and to trap each molecule that strikes it while it's empty. Desorption follows from that by detailed balance. “At once” marks a constant over kT/h, about 10¹³ s⁻¹, where this theory fails and no spread is given. A reaction's rate is how fast an unreacted site is converted for good, if that were its only reaction. A product can fall back until its by-product leaves, or until a further step uses it up, which is assumed to take a second. Only the time that a site spends unreacted is counted, so a rate can exceed that step's. An H atom that splits off an arriving molecule on a metal is assumed not to return. The rate includes the wait for a molecule, so it can't exceed the collisions, and methods that all reach that limit may still differ on the barrier. Tunnelling, other conformers and a weakly bound molecule's free gliding are left out, so the spread isn't the whole error. These are single steps on an ideal face, and not rates of growth.", "celsius": [150, 250, 350], "pressures_Pa": {"precursor": 10, "inhibitor": 100}}, "surfaces": {"TiN(100)": {"is": "bare TiN(100)", "work_function_eV": {"r²SCAN+rVV10": 2.79}}, "SiO₂": {"is": "amorphous SiO₂ with 4.1 OH per nm²", "note": "This is one patch of 1.5 nm² of one glass, whose sites differ from each other and from other patches'. It has strained small rings, and hollows about 5 Å deep.", "its_form_here": "These are the values of another form of the surface, 0.02 eV below the prepared one in r²SCAN+rVV10, to which it relaxed once a molecule was taken off.", "slab's_band_edges_from_the_vacuum_eV": {"r²SCAN+rVV10": {"highest_filled": -7.92, "lowest_empty": -1.73}, "HSE06-D3(BJ)": {"highest_filled": -8.86, "lowest_empty": -1.55}}}}, "precursor_on_the_clean_surfaces": {"TiN(100)": {"cell": "1.16 nm², 104 atoms before the gas, 3×3 k-points and 540 eV", "whole_molecule": {"held_by": "2 bonds between its C and the face's Ti and 3 bonds between its O and the face's Ti", "shortest_distances_Å": {"its C to the face's Ti": 2.13, "its O to the face's Ti": 2.13}, "its_most_stretched_bond": "C–O, by 8%", "bader_charge_of_the_bound_molecule_e": -1.15, "binding_energy_eV": {"r²SCAN+rVV10": -1.53, "rev-vdW-DF2": -1.04, "optB88-vdW": -1.26, "spread": "0.49 eV (32%)"}, "vibrations": "calculated", "desorption": {"log10_prefactor_per_second_at_250_C": 19.3, "log10_rate_constant_per_second": {"r²SCAN+rVV10": [1.7, 5.1, 7.4], "rev-vdW-DF2": [7.6, 9.9, 11.4], "optB88-vdW": [5.0, 7.8, 9.6], "spread": [5.9, 4.8, 4.0]}}}, "fastest_reaction_by_r²SCAN+rVV10_at_250_C": {"equation": "Ru(tmm)(CO)₃ → Ru(tmm)(CO)₂* + CO*", "doubts": ["Some of these results are doubtful; see the notes after them."], "sort": "scission of its Ru–CO bond", "lengths_at_its_top_Å": {"Ru–C, parting": 2.74}, "bader_charge_of_the_gas's_atoms_at_its_end_e": -1.15, "reaction_energy_eV": {"r²SCAN+rVV10": -1.75, "rev-vdW-DF2": -1.32, "optB88-vdW": -1.57, "spread": "0.43 eV (25%)"}, "vibrations": "calculated", "log10_prefactor_per_second_at_250_C": 13.1, "notes_on_the_results": {"doubts": ["By r²SCAN+rVV10 at 250 °C its product mostly falls back, so its rate rests on the assumed further step, and would be higher if that is quicker, as when its parts move apart on the metal or one of them desorbs.", "Its reaction energy is that of a lower form of the product, to which no way was calculated."]}}, "other_reactions": [{"equation": "Ru(tmm)(CO)₃ → RuC₇H₆O₃*, with new covalent bonds", "r²SCAN+rVV10": {"reaction_energy_eV": -1.32}, "notes_on_the_results": {"doubts": ["At 250 °C its product mostly falls back."]}}, {"equation": "Ru(tmm)(CO)₃ → C₇H₅O₃Ru* + H*, by C–H scission, with the H going to the face's N", "r²SCAN+rVV10": {"reaction_energy_eV": 0.11}, "notes_on_the_results": {"doubts": ["At 250 °C its product mostly falls back."]}}]}, "SiO₂": {"whole_molecule": {"held_by": "1 hydrogen bond between its O and the face's H", "shortest_distances_Å": {"its O to the face's H": 2.04}, "bader_charge_of_the_bound_molecule_e": 0.04, "binding_energy_eV": {"r²SCAN+rVV10": -0.86, "rev-vdW-DF2": -0.73, "optB88-vdW": -1.06, "HSE06-D3(BJ)": -0.93, "ωB97M-V": -0.89, "spread": "0.33 eV (38%)"}, "vibrations": "calculated", "desorption": {"log10_prefactor_per_second_at_250_C": 17.6, "log10_rate_constant_per_second": {"r²SCAN+rVV10": [8.8, 10.5, 11.6], "rev-vdW-DF2": [10.3, 11.7, 12.7], "optB88-vdW": [6.3, 8.5, 9.9], "HSE06-D3(BJ)": [7.9, 9.8, 11.0], "ωB97M-V": [8.4, 10.2, 11.4], "spread": [4.0, 3.2, 2.8]}}}, "fastest_reaction_by_r²SCAN+rVV10_at_250_C": {"equation": "O–H* + Ru(tmm)(CO)₃ → O–Ru(CO)₃(tmm·H)*", "doubts": ["Some of these results are doubtful; see the notes after them."], "sort": "addition of the face's O–H to its tmm ligand and its Ru", "lengths_at_its_top_Å": {"O–H, parting": 1.51, "H–C, forming": 1.3, "Ru–O, forming": 3.41}, "bader_charge_of_the_gas's_atoms_at_its_end_e": 0.73, "reaction_energy_eV": {"r²SCAN+rVV10": -1.23, "rev-vdW-DF2": -1.05, "optB88-vdW": -1.39, "HSE06-D3(BJ)": -1.19, "ωB97M-V": -1.33, "spread": "0.34 eV (28%)"}, "vibrations": "calculated", "log10_prefactor_per_second_at_250_C": 12.0, "notes_on_the_results": {"doubts": ["By r²SCAN+rVV10 at 250 °C its product mostly falls back, so its rate rests on the assumed further step, and would be higher if that is quicker.", "Its reaction energy is that of a lower form of the product, to which no way was calculated."]}}, "other_reactions": [{"equation": "Ru(tmm)(CO)₃ → Ru(tmm)(CO)₂* + CO", "doubts": ["Some of these results are doubtful; see the notes after them."], "r²SCAN+rVV10": {"reaction_energy_with_the_by_product_in_the_gas_eV": 0.93}, "notes_on_the_results": {"doubts": ["Its saddle is very loose, or another motion's."]}}]}}, "inhibitor_on_the_clean_surfaces": {"TiN(100)": {"cell": "1.16 nm², 104 atoms before the gas, 3×3 k-points and 540 eV", "whole_molecule": {"held_by": "1 bond between its O and the face's Ti and 1 hydrogen bond between its H and the face's N", "shortest_distances_Å": {"its O to the face's Ti": 2.41, "its H to the face's N": 2.14}, "bader_charge_of_the_bound_molecule_e": -0.08, "binding_energy_eV": {"r²SCAN+rVV10": -1.13, "rev-vdW-DF2": -0.92, "optB88-vdW": -1.07, "spread": "0.21 eV (19%)"}, "vibrations": "calculated", "desorption": {"log10_prefactor_per_second_at_250_C": 17.3, "log10_rate_constant_per_second": {"r²SCAN+rVV10": [4.9, 7.3, 8.9], "rev-vdW-DF2": [7.3, 9.2, 10.5], "optB88-vdW": [5.6, 7.8, 9.3], "spread": [2.4, 1.9, 1.6]}}}, "fastest_reaction_by_r²SCAN+rVV10_at_250_C": {"equation": "phenol → OPh* + H*, by O–H scission, with the H going to the face's N", "doubts": ["Some of these results are doubtful; see the notes after them."], "sort": "scission of its O–H bond at the face's N", "lengths_at_its_top_Å": {"O–H, parting": 1.19, "H–N, forming": 1.35}, "bader_charge_of_the_gas's_atoms_at_its_end_e": -0.36, "vibrations": "calculated", "log10_prefactor_per_second_at_250_C": 12.6, "notes_on_the_results": {"doubts": ["By r²SCAN+rVV10 at 250 °C its H could return within a second, so its rate holds only if that H is carried off."]}}, "other_reactions": [{"equation": "phenol → C₆H₅O* + H*, by C–H scission, with the H going to the face's N", "notes_on_the_results": {"doubts": ["At 250 °C its product mostly falls back."]}}, {"equation": "phenol → C₆H₅O* + H*, by C–H scission, on the face's metal atoms", "doubts": ["Some of these results are doubtful; see the notes after them."], "notes_on_the_results": {"doubts": ["Its reaction energy is that of a lower form of the product, to which no way was calculated."]}}]}, "SiO₂": {"whole_molecule": {"held_by": "1 hydrogen bond between its H and the face's O and 1 hydrogen bond between its O and the face's H", "shortest_distances_Å": {"its H to the face's O": 1.74, "its O to the face's H": 1.79}, "bader_charge_of_the_bound_molecule_e": 0.03, "binding_energy_eV": {"r²SCAN+rVV10": -1.14, "rev-vdW-DF2": -1.07, "optB88-vdW": -1.32, "HSE06-D3(BJ)": -1.23, "ωB97M-V": -1.16, "spread": "0.25 eV (22%)"}, "vibrations": "calculated", "desorption": {"log10_prefactor_per_second_at_250_C": 18.1, "log10_rate_constant_per_second": {"r²SCAN+rVV10": [5.8, 8.2, 9.8], "rev-vdW-DF2": [6.6, 8.8, 10.3], "optB88-vdW": [3.7, 6.5, 8.3], "HSE06-D3(BJ)": [4.7, 7.2, 9.0], "ωB97M-V": [5.5, 8.0, 9.6], "spread": [2.9, 2.3, 2.0]}}}, "fastest_reaction_by_r²SCAN+rVV10_at_250_C": {"equation": "OH* + phenol → OPh* + H₂O", "sort": "condensation of its O–H with the face's O–H group", "lengths_at_its_top_Å": {"O–H, parting": 1.28, "Si–O, parting": 1.74, "H–O, forming": 1.14, "Si–O, forming": 1.93}, "desorption_barrier_of_the_by_product_eV": {"r²SCAN+rVV10": 0.59, "rev-vdW-DF2": 0.53, "optB88-vdW": 0.58, "HSE06-D3(BJ)": 0.55, "ωB97M-V": 0.56, "spread": "0.06 eV (10%)"}, "vibrations": "calculated", "log10_prefactor_per_second_at_250_C": 13.2}, "other_reactions": [{"equation": "phenol → OPh* + H*, by O–H scission, opening one of the face's Si–O bonds", "notes_on_the_results": {"doubts": ["A path with a saddle 0.32 eV lower was passed over, for its poorer product or its other stages."]}}]}}, "inhibitor_layers": {"TiN(100)": {"form": "a layer of C₆H₅O from phenol, held by O–Ti bonds (phenol → C₆H₅O* + ½ H₂)", "doubts": ["Some of these results are doubtful; see the notes after them."], "molecules_in_the_cell": 10, "molecules_per_nm2": 5.6, "height_Å": 6.7, "bonds_to_the_face": {"O–Ti": {"for_each_molecule": 1.0, "mean_Å": 1.82}}, "share_of_the_face_hidden_from_above": 1.0, "widest_opening_from_above_Å": 0.0, "widest_opening_with_one_missing_Å": 1.2, "energy_of_adding_the_first_eV": {"r²SCAN+rVV10": -1.96, "rev-vdW-DF2": -1.63, "optB88-vdW": -1.84, "spread": "0.33 eV (17%)"}, "notes_on_the_results": {"doubts": ["The program warned of the cell with 6 molecules (density in vacuum).", "The program warned of the cell with 7 molecules (density in vacuum).", "The program warned of the cell with 8 molecules (density in vacuum).", "The program warned of the cell with 9 molecules (density in vacuum).", "The program warned of the cell with 10 molecules (density in vacuum).", "The program warned of the cell with 11 molecules (density in vacuum).", "The program warned of the layer with a hole (density in vacuum)."]}}, "SiO₂": {"form": "a layer of C₆H₅O from phenol, held by O–Si bonds, in place of some of the face's OH (phenol + OH* → C₆H₅O* + H₂O)", "molecules_in_the_cell": 6, "molecules_per_nm2": 4.1, "height_Å": 3.8, "bonds_to_the_face": {"O–Si": {"for_each_molecule": 1.0, "mean_Å": 1.62}}, "share_of_the_face_hidden_from_above": 0.88, "widest_opening_from_above_Å": 2.5, "widest_opening_with_one_missing_Å": 3.1, "energy_of_adding_the_first_eV": {"r²SCAN+rVV10": -0.29, "rev-vdW-DF2": -0.28, "optB88-vdW": -0.41, "HSE06-D3(BJ)": -0.39, "ωB97M-V": -0.36, "spread": "0.13 eV (45%)"}, "notes_on_the_results": {"doubts": ["By r²SCAN+rVV10 this form wouldn't be taken up in 100 s at 100 Pa and then stay for a second, between 100 and 300 °C, so the layer may not form."]}}}, "precursor_on_a_full_layer": {"TiN(100)": {"cell": "1.78 nm², with 280 atoms in the slab and its layer, 2×2 k-points and a cutoff of 540 eV", "not_searched": ["The clean face's reaction Ru(tmm)(CO)₃ → C₇H₅O₃Ru* + H*, by C–H scission, with the H going to the face's N wasn't searched here.", "The clean face's reaction Ru(tmm)(CO)₃ → RuC₇H₆O₃*, with new covalent bonds wasn't searched here."], "whole_molecule": {"held_by": "no bond or hydrogen bond, going by distances", "shortest_distances_Å": {"its C to an inhibitor's H": 2.62}, "height_of_its_Ru_above_the_undisturbed_layer's_highest_heavy_atom_Å": 4.0, "bader_charge_of_the_bound_molecule_e": -0.01, "binding_energy_eV": {"r²SCAN+rVV10": -0.41, "rev-vdW-DF2": -0.36, "optB88-vdW": -0.53, "spread": "0.17 eV (41%)"}, "vibrations": "estimated", "desorption": {"log10_rate_constant_per_second": {"r²SCAN+rVV10": ["at once", "at once", "at once"], "rev-vdW-DF2": ["at once", "at once", "at once"], "optB88-vdW": [12.6, "at once", "at once"]}}}}, "SiO₂": {"note": "These take the layer as given, though r²SCAN+rVV10 doesn't show it to stay at 150 or 250 or 350 °C.", "not_searched": ["The layer leaves no site for addition of the face's O–H to its tmm ligand and its Ru.", "The products of loss of its CO to the gas didn't keep their bonds as DFT relaxed them."], "whole_molecule": {"held_by": "no bond or hydrogen bond, going by distances", "shortest_distances_Å": {"its C to an inhibitor's H": 2.65}, "height_of_its_Ru_above_the_undisturbed_layer's_highest_heavy_atom_Å": 0.7, "bader_charge_of_the_bound_molecule_e": -0.01, "binding_energy_eV": {"r²SCAN+rVV10": -0.55, "rev-vdW-DF2": -0.44, "optB88-vdW": -0.73, "HSE06-D3(BJ)": -0.54, "ωB97M-V": -0.64, "spread": "0.29 eV (53%)"}, "vibrations": "estimated", "desorption": {"log10_rate_constant_per_second": {"r²SCAN+rVV10": [12.3, "at once", "at once"], "rev-vdW-DF2": ["at once", "at once", "at once"], "optB88-vdW": [10.2, 11.6, 12.5], "HSE06-D3(BJ)": [12.4, "at once", "at once"], "ωB97M-V": [11.2, 12.4, "at once"]}}}}}, "precursor_on_a_layer_with_one_molecule_missing": {"TiN(100)": {"cell": "1.78 nm², with 268 atoms in the slab and its layer, 2×2 k-points and a cutoff of 540 eV", "doubts": ["Some of these results are doubtful; see the notes after them."], "not_searched": ["The clean face's reaction Ru(tmm)(CO)₃ → C₇H₅O₃Ru* + H*, by C–H scission, with the H going to the face's N wasn't searched here.", "The clean face's reaction Ru(tmm)(CO)₃ → RuC₇H₆O₃*, with new covalent bonds wasn't searched here."], "whole_molecule": {"held_by": "no bond or hydrogen bond, going by distances", "shortest_distances_Å": {"its C to an inhibitor's H": 2.76}, "height_of_its_Ru_above_the_undisturbed_layer's_highest_heavy_atom_Å": 3.8, "bader_charge_of_the_bound_molecule_e": -0.02, "binding_energy_eV": {"r²SCAN+rVV10": -0.39, "rev-vdW-DF2": -0.31, "optB88-vdW": -0.49, "spread": "0.18 eV (46%)"}, "vibrations": "estimated", "desorption": {"log10_rate_constant_per_second": {"r²SCAN+rVV10": ["at once", "at once", "at once"], "rev-vdW-DF2": ["at once", "at once", "at once"], "optB88-vdW": ["at once", "at once", "at once"]}}}, "notes_on_the_results": {"doubts": ["The search took the layer to a lower form. Relaxed alone in r²SCAN+rVV10, it lies 0.38 eV lower for the bound precursor, and that energy counts from it. No barrier to the layer's change was calculated."]}}, "SiO₂": {"note": "These take the layer as given, though r²SCAN+rVV10 doesn't show it to stay at 150 or 250 or 350 °C.", "whole_molecule": {"held_by": "no bond or hydrogen bond, going by distances", "shortest_distances_Å": {"its O to an inhibitor's H": 2.57}, "height_of_its_Ru_above_the_undisturbed_layer's_highest_heavy_atom_Å": 0.6, "bader_charge_of_the_bound_molecule_e": 0.0, "binding_energy_eV": {"r²SCAN+rVV10": -0.63, "rev-vdW-DF2": -0.55, "optB88-vdW": -0.81, "HSE06-D3(BJ)": -0.67, "ωB97M-V": -0.72, "spread": "0.26 eV (41%)"}, "vibrations": "estimated", "desorption": {"log10_prefactor_per_second_at_250_C": 17.6, "log10_rate_constant_per_second": {"r²SCAN+rVV10": [11.4, 12.6, "at once"], "rev-vdW-DF2": [12.4, "at once", "at once"], "optB88-vdW": [9.3, 10.9, 11.9], "HSE06-D3(BJ)": [10.9, 12.2, 13.0], "ωB97M-V": [10.3, 11.7, 12.7], "spread": [3.1, null, null]}}}}}, "comparison": {"about": "These are calculated steps on ideal slabs, and no forecast of whether or where a film grows, even where the methods agree. A rule that we built on such steps called 22 of 50 published cases of selective deposition rightly (44%), where always saying “no selectivity” gets 25. What follows comes from the same states as the rates above. The precursor's uptake is how often an empty site gains it for at least a second. Where the bound molecule stays that long, every collision is assumed to count, less any that a calculated saddle before that state turns back. Otherwise it's the collisions times the chance of its likeliest reaction that leaves its central atom there. It has a range where a product can fall back or carry that atom off, or where the whole molecule, if it ignored its neighbours, would fill most sites but leaves within a second, as the further step that uses that state up takes a second or no time. Where r²SCAN+rVV10 has a by-product leave within that second, its calculated exit is the further step, and gives no range. By our own criterion the inhibitor stays where a lone molecule takes the layer's form within 100 s at 100 Pa, and then can't return to the gas within a second. A form that loses an H to a metal, or an acidic one to a bare metallic nitride's N or a metal's adsorbed O (whose hop to the metal is assumed), stays instead unless it's over 0.2 eV uphill in free energy, with that H adsorbed or gone as H₂ at 0.1 Pa, and always where we lack the H's energy. The layer is then taken to be complete, unless heat removes one of its molecules, or takes one over the top of a scission on a metal (other than a β hydrogen's), within a second, which may only thin it, and the precursor then has no rate. Nor has it where a form that wouldn't last crosses such a top, or loses one of two fragments other than H, sooner than it returns to the gas. Otherwise, where no form stays the surface is taken to be clean, though a few molecules may still break there, and where only another form does, whose layer wasn't calculated, the precursor has no rate. A layer is full by our own cut-off on what a further molecule gains, and a missing molecule's site is as it was before the inhibitor came. Further bonds, cross-links and reactions of a molecule's leftover ligands are left out, and only a few sorts of loss were searched. A form that has given off a by-product is assumed not to return, though on a hydroxylated oxide it might, by taking a neighbouring OH's proton.", "the_inhibitor's_fate": {"TiN(100)": {"note": "These leave out its decomposition, which has no calculated rate.", "r²SCAN+rVV10": ["stays unless it decomposes", "stays unless it decomposes", "stays unless it decomposes"], "rev-vdW-DF2": ["stays unless it decomposes", "stays but may not fill its layer", "stays but may not fill its layer"], "optB88-vdW": ["stays unless it decomposes", "stays unless it decomposes", "stays unless it decomposes"]}, "SiO₂": {"note": "These leave out its decomposition, which has no calculated rate.", "r²SCAN+rVV10": ["reacts too slowly to stay", "reacts too slowly to stay", "reacts too slowly to stay"], "rev-vdW-DF2": ["reacts too slowly to stay", "reacts too slowly to stay", "reacts too slowly to stay"], "optB88-vdW": ["reacts too slowly to stay", "stays", "stays"], "HSE06-D3(BJ)": ["reacts too slowly to stay", "reacts too slowly to stay", "reacts too slowly to stay"], "ωB97M-V": ["reacts too slowly to stay", "reacts too slowly to stay", "reacts too slowly to stay"]}}, "log10_of_the_precursor's_uptake_on_TiN(100)_over_that_on_SiO₂": {"without the inhibitor": {"r²SCAN+rVV10": [7.6, "6.8 to 8.0", "3.2 to 9.5"], "rev-vdW-DF2": ["5.3 to 7.1", "2.6 to 7.3", "0.3 to 8.0"], "optB88-vdW": [4.2, "1.8 to 5.7", "-0.4 to 6.8"], "spread": [3.4, 5.0, 3.6]}}, "at_250_C": {"the inhibitor": "By r²SCAN+rVV10, on TiN(100) the inhibitor stays unless it decomposes, and on SiO₂ it reacts too slowly to stay. On TiN(100) the layer's form lasts only if the H that it loses is carried off. On TiN(100) no rate is given for the layer's loss by heat or H₂. On SiO₂ the inhibitor would react in about 10^3.1 s, so a longer dose or a slightly lower barrier would leave some of it. By optB88-vdW, on SiO₂ it stays.", "without the inhibitor": "By r²SCAN+rVV10, on TiN(100) the precursor is taken up by reacting (Ru(tmm)(CO)₃ → Ru(tmm)(CO)₂* + CO*), at about 10^3 s⁻¹, or at about 10^4 s⁻¹ if the product of another path (Ru(tmm)(CO)₃ → RuC₇H₆O₃*, with new covalent bonds), which can fall back, is used up at once. On SiO₂ the precursor is taken up by reacting (O–H* + Ru(tmm)(CO)₃ → O–Ru(CO)₃(tmm·H)*), at about 10^-4 s⁻¹. Its calculated uptake is at least tenfold faster on TiN(100) by all 3 methods."}}}